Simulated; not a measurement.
{"formula": "Mn4GaAl", "space_group": "P-1", "property": "vacancy", "of": {"defect": "Al vacancy", "charge": 0}, "method": {"name": "r²SCAN supercell, relaxed in a fixed cell", "program": "dft", "known_error": "In 25 pure metals the vacancy's energy was 0.3 eV from the measured one on average and up to 1.1 eV off; no alloy or metallic compound was checked, and of magnetic compounds only two oxides, whose O vacancies were 0.3 and 0.9 eV too high."}, "notes": ["It is in an antiferromagnetic supercell of 60 atoms that repeats every 9.5 Å.", "In the compound the chemical potential of Al is at most its element's, and wherever it is lower, the vacancy costs less by as much.", "The remaining notes are on the crystal's structure and ground state.", "r²SCAN can give a metal moments that are too large, or that the real one lacks, and can choose the wrong order.", "r²SCAN's large moments on Mn made several metals' volumes over 5% too large in our tests."], "caution": "Some of these results are doubtful; see the notes after them.", "structure": {"cell": {"a": 4.478, "b": 4.829, "c": 4.834, "alpha": 95.97, "beta": 105.21, "gamma": 117.47}, "sites": [["Mn", "2i", 0.1708, 0.8394, 0.5019], ["Mn", "2i", 0.3268, 0.6617, 0.9913], ["Ga", "1a", 0, 0, 0], ["Al", "1h", 0.5, 0.5, 0.5]], "relaxed_in": "r²SCAN", "starting_structure": "a calculated one from the Alexandria database"}, "values": {"formation_energy_with_its_atom_put_in_its_element_eV": 1.82, "the_same_with_no_atom_moved_eV": 1.97, "element_as": "fcc Al (space group Fm-3m)", "change_of_net_moment_muB": 0.9}, "ground_state": {"method": "r²SCAN", "program": "dft", "energy_above_hull_meV_per_atom": 33, "magnetic_order": "antiferromagnetic"}, "notes_on_the_results": {"notes": ["Relaxing moves the nearest atoms: 10 Mn by between 0.09 Å inwards and 0.06 Å outwards; 2 Ga by 0.19 Å inwards.", "A learned potential (PET-OMat) finds the crystal itself ready to distort, which may be its own error, so DFT started from the undistorted crystal. Other minima weren't looked for, and one may be lower.", "The remaining notes are on the crystal's structure and ground state.", "The crystal's relaxation began in space group Cmmm with 6 atoms in the primitive cell, and didn't keep that symmetry."]}, "run_times": {"this_property": ["The learned potential PET-OMat, relaxations of a supercell with a vacancy (59 atoms, 1 defect position): 46 s on 16 vCPUs (AMD EPYC).", "r²SCAN relaxation in a fixed cell, 2 runs (3×3×3 k-mesh, spin-polarised): 79 s (60 atoms, 4 steps) and 2.3 min (59 atoms, 5 steps) on 16 vCPUs (AMD EPYC).", "r²SCAN single point, 4 runs (spin-polarised): from 10 s (12 atoms, 135 k-points) to 6.7 min (59 atoms, 180 k-points) on 16 vCPUs (AMD EPYC), summing to 8.6 min.", "Together these used 3.4 vCPU-hours.", "Its runs, timed or not, include those on the perfect crystal, but not any shared ones behind its element's energy."]}}